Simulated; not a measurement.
{"formula": "Sc6FeRh5", "space_group": "Immm", "property": "magnetic moments under pressure", "method": {"name": "r²SCAN, from cells of slightly less and more volume with the shape and atoms relaxed, at 0 K", "program": "dft", "known_error": "In our tests of r²SCAN on three strongly magnetic metals, the net moment's fall with pressure was within 12% of the measured one in two of them, but three times too small in YFe₂, and in 29 crystals whose d ln m/d ln V was 1 or more, another meta-GGA found no magnetic order in half, and typically differed by a factor of two in the rest."}, "notes": ["The remaining notes are on the crystal's structure and ground state.", "r²SCAN puts the magnetic metals Cr, Fe and Co too low in energy beside many of their compounds, so one that has been made can seem unstable, most of all where that element is among its competing phases.", "r²SCAN can give a metal moments that are too large, or that the real one lacks, and can choose the wrong order."], "caution": "Some of these results are doubtful; see the notes after them.", "structure": {"cell": {"a": 4.516, "b": 6.397, "c": 13.543}, "sites": [["Sc", "4g", 0, 0.2452, 0], ["Sc", "8l", 0, 0.2525, 0.3357], ["Fe", "2b", 0, 0.5, 0.5], ["Rh", "2c", 0.5, 0.5, 0], ["Rh", "4i", 0, 0, 0.1672], ["Rh", "4j", 0.5, 0, 0.3329]], "relaxed_in": "r²SCAN", "starting_structure": "a calculated one from the Alexandria database"}, "values": {"log_moment_slope_with_log_volume": 4.65, "hydrostatic_bulk_modulus_GPa": 140}, "ground_state": {"method": "r²SCAN", "program": "dft", "energy_above_hull_meV_per_atom": 47, "magnetic_order": "antiferromagnetic"}, "notes_on_the_results": {"notes": ["Those differ slightly, which adds to the error of any difference between the runs, and can by itself fail a check.", "With 2% less and more volume (steps of 0.02 in ln V), and the shape and atoms relaxed, in the same magnetic order, the pressure changes by +2.93 and −2.68 GPa, which is a bulk modulus of 140 GPa. Each 1% of volume changes a by 0.33%, b by 0.34% and c by 0.33%.", "The integral of the spin density's size, which is 0.16 μB per atom, changes by −9.67% when squeezed and by +8.91% when stretched, so d ln m/d ln V is 4.65."]}, "run_times": {"this_property": ["r²SCAN relaxation in a fixed cell, 6 runs (24 atoms, 252 k-points, spin-polarised): from 2.1 min (1 step) to 17 min (4 steps) on 16 vCPUs (Intel Xeon), summing to 37 min.", "r²SCAN relaxation in a fixed cell (24 atoms, 252 k-points, spin-polarised, 4 steps): 41 min on 16 vCPUs (Intel Xeon).", "Together these used 21 vCPU-hours."]}}